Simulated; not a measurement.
{"formula": "FePtAl", "space_group": "Cmcm", "property": "magnetic moments under pressure", "method": {"name": "r²SCAN, from cells of slightly less and more volume with the shape and atoms relaxed, at 0 K", "program": "dft", "known_error": "In our tests of r²SCAN on three strongly magnetic metals, the net moment's fall with pressure was within 12% of the measured one in two of them, but three times too small in YFe₂, and in 29 crystals whose d ln m/d ln V was 1 or more, another meta-GGA found no magnetic order in half, and typically differed by a factor of two in the rest."}, "notes": ["The values leave out spin–orbit coupling.", "The remaining notes are on the crystal's structure and ground state.", "r²SCAN puts the magnetic metals Cr, Fe and Co too low in energy beside many of their compounds, so one that has been made can seem unstable, most of all where that element is among its competing phases.", "r²SCAN can give a metal moments that are too large, or that the real one lacks, and can choose the wrong order."], "values": {"log_moment_slope_with_log_volume": 0.48, "hydrostatic_bulk_modulus_GPa": 185}, "structure": {"cell": {"a": 3.305, "b": 12.567, "c": 3.943}, "sites": [["Fe", "4c", 0, 0.2494, 0.25], ["Pt", "4c", 0, 0.9177, 0.25], ["Al", "4c", 0, 0.5879, 0.25]], "relaxed_in": "r²SCAN", "starting_structure": "a calculated one from the Alexandria database"}, "ground_state": {"method": "r²SCAN", "program": "dft", "energy_above_hull_meV_per_atom": 84, "magnetic_order": "ferromagnetic"}, "notes_on_the_results": {"notes": ["With 2% less and more volume (steps of 0.02 in ln V), and the shape and atoms relaxed, in the same magnetic order, the pressure changes by +3.87 and −3.53 GPa, which is a bulk modulus of 185 GPa. Each 1% of volume changes a by 0.38%, b by 0.35% and c by 0.26%.", "The integral of the spin density's size, which is 1.11 μB per atom, changes by −0.98% when squeezed and by +0.96% when stretched, so d ln m/d ln V is 0.48. The net moment changes by −0.022 and +0.022 μB per formula unit."]}, "run_times": {"this_property": ["r²SCAN relaxation in a fixed cell, 8 runs (6 atoms, 1,080 k-points, spin-polarised): from 7 s (2 steps) to 48 s (3 steps) on 16 vCPUs, summing to 3.5 min."]}}